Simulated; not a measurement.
{"formula": "Sr3SnTe4", "space_group": "P4/mmm", "property": "Seebeck coefficient against doping and temperature", "of": {"carriers": "holes"}, "method": {"name": "Boltzmann equation at a constant relaxation time, on r²SCAN's bands with spin–orbit coupling and without rVV10", "program": "The DFT code and BoltzTraP2 26.3.1", "known_error": "In our tests on 18 doped crystals with gaps under 1 eV in r²SCAN, it missed 76 measured coefficients by 24 μV/K in the median, and nine in ten by under 100. Our checks add no k-points between the lines that a note describes, so a value can occasionally be off by several times what they show, above all where many bands cross near an edge, as in a supercell."}, "notes": ["Each mass is that of one parabolic band with as many holes and the same conductivity or Seebeck coefficient. Those are of the holes alone, and count the undoped crystal's own among them.", "While one sign of carrier conducts, the coefficient depends on how the relaxation time changes with energy, and not on its length. The second set of values has scattering in proportion to the density of states, which in doped crystals missed measurements by more, nearly always falling short, and sometimes had the wrong sign.", "Doping only moves the Fermi level in the static crystal's bands, which is crude at 10²¹ per cm³. Phonon drag and polarons are left out, and whether the crystal can be so doped or so heated isn't calculated.", "The remaining notes are on the crystal's structure and ground state.", "Without spin–orbit coupling, a narrow gap in r²SCAN+rVV10 of a compound of Sb, Te, Hg or Tl can be too wide as well as too narrow.", "With spin–orbit coupling a gap in r²SCAN+rVV10 is usually too narrow, so it needn't be nearer the real one than the gap without."], "caution": "Some of these results are doubtful; see the notes after them.", "structure": {"cell": {"a": 4.657, "c": 13.226}, "sites": [["Sr", "1a", 0, 0, 0], ["Sr", "2h", 0.5, 0.5, 0.2523], ["Sn", "1b", 0, 0, 0.5], ["Te", "1c", 0.5, 0.5, 0], ["Te", "1d", 0.5, 0.5, 0.5], ["Te", "2g", 0, 0, 0.2547]], "relaxed_in": "r²SCAN+rVV10", "starting_structure": "a calculated one, made by putting other elements into a structure from the Materials Project or the Crystallography Open Database and relaxing it with the learned potential PET-OMat"}, "values": {"net_doping_per_cm3": [1e+18, 1e+19, 1e+20, 1e+21], "seebeck_coefficient_microvolt_per_K": {"300 K": [410, 212, 49, 54], "600 K": [479, 282, 108, 71], "900 K": [464, 345, 172, 83]}, "seebeck_coefficient_with_scattering_by_density_of_states_microvolt_per_K": {"300 K": [397, 199, 25, 41], "600 K": [450, 252, 59, 21], "900 K": [434, 289, 97, 12]}, "seebeck_coefficient_by_axis_microvolt_per_K": {"a": {"300 K": [410, 212, 49, 54], "600 K": [479, 282, 108, 71], "900 K": [464, 345, 172, 82]}, "c": {"300 K": [390, 208, 150, 35], "600 K": [810, 631, 455, 124], "900 K": [332, 679, 463, null]}}, "conductivity_over_relaxation_time_1e18_per_ohm_m_s": {"300 K": [0.19, 1.8, 14, 79], "600 K": [0.16, 1.5, 12, 74], "900 K": [0.15, 1.3, 11, 68]}, "conductivity_over_relaxation_time_by_axis_1e18_per_ohm_m_s": {"a": {"300 K": [0.28, 2.7, 21, 120], "600 K": [0.23, 2.3, 19, 110], "900 K": [0.22, 1.9, 16, 100]}, "c": {"300 K": [9.2e-06, 8.2e-05, 0.00094, 0.43], "600 K": [2.1e-05, 0.00022, 0.0049, 0.41], "900 K": [0.00015, 0.001, 0.015, null]}}, "undoped_seebeck_coefficient_microvolt_per_K": {"600 K": 35, "900 K": -13}, "undoped_seebeck_coefficient_with_scattering_by_density_of_states_microvolt_per_K": {"600 K": 111, "900 K": 98}, "undoped_seebeck_coefficient_by_axis_microvolt_per_K": {"a": {"600 K": 36, "900 K": -13}, "c": {"600 K": -813, "900 K": null}}, "undoped_conductivity_over_relaxation_time_1e18_per_ohm_m_s": {"600 K": 0.0024, "900 K": 0.066}, "undoped_conductivity_over_relaxation_time_by_axis_1e18_per_ohm_m_s": {"a": {"600 K": 0.0036, "900 K": 0.098}, "c": {"600 K": 1.2e-05, "900 K": 0.00024}}, "undoped_carriers_of_each_sign_per_cm3": {"600 K": 8200000000000000.0, "900 K": 2.6e+17}, "fermi_level_below_the_valence_band_top_eV": {"300 K": [-0.07, -0.01, 0.13, 0.41], "600 K": [-0.19, -0.06, 0.11, 0.41], "900 K": [-0.32, -0.14, 0.07, 0.39]}, "conductivity_mass_in_electron_masses": {"300 K": [0.15, 0.15, 0.2, 0.36], "600 K": [0.18, 0.18, 0.23, 0.38], "900 K": [0.22, 0.22, 0.26, 0.41]}, "seebeck_mass_in_electron_masses": {"300 K": [0.52, 0.5, 0.36, 1.8], "600 K": [0.45, 0.44, 0.43, 1.2], "900 K": [0.49, 0.49, 0.54, 0.96]}, "highest_power_factor_over_relaxation_time_1e10_W_per_m_K2_s": {"300 K": 27, "600 K": 43, "900 K": 55}, "doping_at_that_power_factor_per_cm3": {"300 K": 8e+20, "600 K": 8e+20, "900 K": 7e+20}, "seebeck_coefficient_at_that_power_factor_microvolt_per_K": {"300 K": 66, "600 K": 86, "900 K": 106}, "with_a_coefficient_of_at_least_100_microvolt_per_K": {"highest_power_factor_over_relaxation_time_1e10_W_per_m_K2_s": {"300 K": 8.6, "600 K": 16}, "doping_at_that_power_factor_per_cm3": {"300 K": 2e+19, "600 K": 4e+19}, "seebeck_coefficient_at_that_power_factor_microvolt_per_K": {"300 K": 174, "600 K": 169}}, "gap_of_these_bands_eV": 0.86}, "ground_state": {"method": "r²SCAN+rVV10", "program": "dft", "energy_above_hull_meV_per_atom": 24, "magnetic_order": "none"}, "notes_on_the_results": {"notes": ["The undoped crystal's own electrons and holes change the coefficient by 10 μV/K or more up to 10¹⁸ per cm³ at 900 K, and the second set's often at heavier doping and lower temperature too. Those values hang on the gap, and on giving electrons and holes the same relaxation time. r²SCAN usually makes a gap too narrow. HSE06 gives these bands a gap of 1.06 eV.", "The bands have a gap of 0.86 eV, against a gap of 1.00 eV without spin–orbit coupling.", "The sums count the calculated bands' states within 1.2 eV of the band edges, with BoltzTraP2's limit on the Fermi function's argument (fd._FD_XMAX) set to 60. For the second set, our script finds the mean squared velocity at each energy in bins of 0.005 meV, on up to eight randomly shifted k-meshes.", "BoltzTraP2 interpolated the bands from 740 k-points that symmetry leaves distinct, and misses further points near the edges by about 1 meV. The crystal's lattice planes lie up to 13.2 Å apart, so each k-point near a band edge was put on a line of 16 across the zone, at right angles to those planes. As a check, the sums were repeated with lines of half as many, and with a Fourier series that is smoother from one line to the next, each time with other random shifts. That changes the given tables of Seebeck coefficients and conductivities by 5% or less, with a coefficient's size taken as at least 86 μV/K and at most 500. Any that it changes by over 5%, or doesn't give, is null, as is an axis's coefficient wherever its conductivity is. So is any mass or power factor that rests on one, or itself changes by over 10%, or whose best doping isn't settled.", "The undoped values hang on the gap, and the coefficient above all on the assumption that electrons and holes have the same relaxation time. At 900 K the two sets disagree even in its sign, so the bands alone don't settle it. At 600 K they hold only for a perfect crystal, since a real one's defects can outnumber so few carriers. At 300 K so few carriers cross the gap that they aren't given.", "The values without an axis are for grains of all orientations side by side. It can conduct under 5% as well along c as it does at best, so the coefficient there is of little use, and a few carriers of the other sign can set it.", "The highest power factor is sought among the dopings of 10¹⁷ to 10²¹ per cm³ that give the coefficient the carriers' own sign, and leave the Fermi level within 0.5 eV of the gap. At 300 and 600 K its coefficient is under 100 μV/K in size, so the carriers' own conduction of heat would leave a poor thermoelectric."]}, "run_times": {"this_property": ["r²SCAN single point, 2 runs (8 atoms): 8 s (32 k-points) and 12 s (128 k-points) on 4 vCPUs (AMD EPYC).", "r²SCAN single point with band energies, 4 runs (8 atoms, 100 k-points): from 9 s (bands at 7 k-points) to 21 s (bands at 63 k-points) on 4 vCPUs (AMD EPYC), summing to 49 s.", "r²SCAN+SOC single point with band energies, 4 runs (8 atoms, 100 k-points): from 15 s (bands at 24 k-points) to 40 s (bands at 146 k-points) on 16 vCPUs (AMD EPYC), summing to 1.8 min.", "r²SCAN+SOC single point with band energies, 2 runs (8 atoms, 100 k-points): 56 s (bands at 218 k-points) and 1.9 min (bands at 217 k-points) on 16 vCPUs (Intel Xeon).", "BoltzTraP2, band interpolation and Boltzmann transport, 3 runs (8 atoms, 7 bands): from 18 s to 33 s (both of those: 740 irreducible k-points) on 4 vCPUs (AMD EPYC), summing to 71 s.", "Together these used 83 vCPU-minutes."]}}